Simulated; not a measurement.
{"formula": "Li2ZnCl4", "space_group": "Fd-3m", "property": "Seebeck coefficient against doping and temperature", "of": {"carriers": "electrons"}, "method": {"name": "Boltzmann equation at a constant relaxation time, on HSE06's bands with spin–orbit coupling, as our own script fitted them to its levels and r²SCAN's", "program": "The DFT code and BoltzTraP2 26.3.1", "known_error": "In our only tests with gaps over 1 eV in r²SCAN, on three oxides and TiCoSb, whose gaps reach 2.2 eV, it fell short of all 14 measured coefficients, typically by a third."}, "notes": ["BoltzTraP2 interpolated the bands from 36 k-points that symmetry leaves distinct, and misses further points near the edges by about 4 meV.", "Each mass is that of one parabolic band with as many electrons and the same conductivity or Seebeck coefficient.", "While one sign of carrier conducts, the coefficient depends on how the relaxation time changes with energy, and not on its length. The second set of values has scattering in proportion to the density of states, which in doped crystals missed measurements by more, nearly always falling short, and sometimes had the wrong sign.", "Doping only moves the Fermi level in the static crystal's bands, which is crude at 10²¹ per cm³. Phonon drag and polarons are left out, and whether the crystal can be so doped or so heated isn't calculated.", "The remaining notes are on the crystal's structure and ground state.", "The gap of a halide in r²SCAN is typically 25 to 35% too narrow, by our tests."], "caution": "Some of these results are doubtful; see the notes after them.", "structure": {"origin_choice": 2, "cell": {"a": 10.318}, "sites": [["Li", "16c", 0, 0, 0], ["Zn", "8b", 0.375, 0.375, 0.375], ["Cl", "32e", 0.247, 0.247, 0.247]], "relaxed_in": "r²SCAN", "starting_structure": "a measured one from the Crystallography Open Database"}, "values": {"net_doping_per_cm3": [1e+18, 1e+19, 1e+20, 1e+21], "seebeck_coefficient_microvolt_per_K": {"300 K": [-381, -193, -69, null], "600 K": [-483, -289, -132, null], "900 K": [-551, -356, -181, null]}, "seebeck_coefficient_with_scattering_by_density_of_states_microvolt_per_K": {"300 K": [-330, -148, -23, null], "600 K": [-417, -224, -66, null], "900 K": [-473, -277, -106, null]}, "conductivity_over_relaxation_time_1e18_per_ohm_m_s": {"300 K": [0.067, 0.66, 6.2, null], "600 K": [0.064, 0.64, 6.1, null], "900 K": [0.062, 0.61, 5.9, null]}, "fermi_level_above_the_conduction_band_bottom_eV": {"300 K": [-0.05, 0.02, 0.17, null], "600 K": [-0.15, -0.03, 0.15, null], "900 K": [-0.29, -0.1, 0.12, null]}, "conductivity_mass_in_electron_masses": {"300 K": [0.42, 0.43, 0.45, null], "600 K": [0.44, 0.44, 0.46, null], "900 K": [0.46, 0.46, 0.48, null]}, "seebeck_mass_in_electron_masses": {"300 K": [0.42, 0.42, 0.51, null], "600 K": [0.46, 0.47, 0.55, null], "900 K": [0.52, 0.53, 0.58, null]}, "highest_power_factor_over_relaxation_time_1e10_W_per_m_K2_s": {"300 K": 3.5, "600 K": 12, "900 K": 23}, "doping_at_that_power_factor_per_cm3": {"300 K": 2e+20, "600 K": 3e+20, "900 K": 3e+20}, "seebeck_coefficient_at_that_power_factor_microvolt_per_K": {"300 K": -52, "600 K": -89, "900 K": -112}, "with_a_coefficient_of_at_least_100_microvolt_per_K": {"highest_power_factor_over_relaxation_time_1e10_W_per_m_K2_s": {"300 K": 2.7, "600 K": 12}, "doping_at_that_power_factor_per_cm3": {"300 K": 3e+19, "600 K": 2e+20}, "seebeck_coefficient_at_that_power_factor_microvolt_per_K": {"300 K": -120, "600 K": -100}}, "gap_of_these_bands_eV": 5.77}, "ground_state": {"method": "r²SCAN", "program": "dft", "energy_above_hull_meV_per_atom": 0, "magnetic_order": "none"}, "notes_on_the_results": {"notes": ["The bands are r²SCAN's, corrected by a fit to HSE06's own levels at 38 k-points. Near the edges the fit misses a point that is left out of it by about 2 meV, on average.", "The bands have a gap of 5.77 eV, against a gap of 4.92 eV in r²SCAN with spin–orbit coupling.", "Within 0.3 eV of their bottom, the conduction bands have minima at Γ (one valley) and at Γ (one valley, 0.18 eV higher).", "A null Seebeck coefficient at one doping is where the Fermi level would lie over 0.5 eV beyond the gap, which wasn't calculated.", "The highest power factor is sought among the dopings of 10¹⁷ to 10²¹ per cm³ that give the coefficient the carriers' own sign, and leave the Fermi level within 0.5 eV of the gap. At 300 and 600 K its coefficient is under 100 μV/K in size, so the carriers' own conduction of heat would leave a poor thermoelectric."]}, "run_times": {"this_property": ["r²SCAN+SOC single point with band energies, 4 runs (14 atoms, 4×4×4 k-mesh): from 4 s (bands at 3 k-points) to 12 s (bands at 40 k-points) on 16 vCPUs (AMD EPYC), summing to 28 s.", "Gaussian-process model of a hybrid's correction to the bands, 3 runs: 1 to 2 s each on 4 vCPUs (AMD EPYC), summing to 5 s.", "HSE06+SOC single point with band energies, 2 runs (14 atoms, 16 k-points, light settings): 61 s (bands at 14 k-points) and 72 s (bands at 21 k-points) on 16 vCPUs (AMD EPYC).", "BoltzTraP2, band interpolation and Boltzmann transport (14 atoms, 16 bands, 36 irreducible k-points): 5 s on 4 vCPUs (AMD EPYC).", "BoltzTraP2, band interpolation and search for valleys (14 atoms, 16 bands, 36 irreducible k-points): 3 s on 4 vCPUs (AMD EPYC).", "Together these used 44 vCPU-minutes."]}}